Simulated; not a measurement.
{"formula": "Mg6PtAu", "space_group": "R-3m", "property": "plasma frequency and Fermi velocity", "method": {"name": "r²SCAN", "program": "The DFT code and BoltzTraP2 26.3.1", "known_error": "In our tests on 28 metals, its plasma frequencies missed the measured ones by 13% in the median and were mostly too high, most of all in the magnets Fe and FeSn, at 1.7 and 2.6 times the measured."}, "notes": ["BoltzTraP2 interpolated the bands from 396 irreducible k-points. The sums over the Fermi surface are at 300 K, without spin–orbit coupling. The plasma frequency is Drude's, unscreened. All electrons are taken to have one mean free path λ, which isn't calculated. Correlations that make electrons heavier are left out."], "values": {"plasma_frequency_eV": 6.95, "rms_fermi_velocity_1e5_m_per_s": 11.0, "resistivity_times_mean_free_path_1e-16_ohm_m2": 11.4, "lowest_plasma_frequency_eV": 6.78, "highest_plasma_frequency_eV": 7.03, "resistivity_times_mean_free_path_along_best_axis_1e-16_ohm_m2": 11.0, "resistivity_times_mean_free_path_along_worst_axis_1e-16_ohm_m2": 12.2}, "structure": {"cell": {"a": 4.664, "c": 22.872}, "sites": [["Mg", "6c", 0, 0, 0.1234], ["Mg", "6c", 0, 0, 0.2516], ["Mg", "6c", 0, 0, 0.3735], ["Pt", "3a", 0, 0, 0], ["Au", "3b", 0, 0, 0.5]], "relaxed_in": "r²SCAN", "starting_structure": "a calculated one from the Alexandria database"}, "ground_state": {"method": "r²SCAN", "program": "dft", "energy_above_hull_meV_per_atom": 87, "magnetic_order": "none"}, "notes_on_the_results": {"notes": ["The plasma frequency is 7.03 eV in the ab plane and 6.78 along c, with a root mean square of 6.95. On their own k-mesh, these sums have 0.28 states per eV and atom at the Fermi level.", "The resistivity times λ is 11.0 × 10⁻¹⁶ Ω m² in the ab plane and 12.2 along c, with a harmonic mean of 11.4."]}, "run_times": {"this_property": ["r²SCAN single point with band energies, 2 runs (8 atoms, 338 k-points): 16 s (bands at 58 k-points) and 22 s (bands at 144 k-points) on 4 vCPUs (Intel Xeon).", "r²SCAN single point with band energies, 3 runs (8 atoms, 338 k-points): from 11 s to 19 s (both of those: bands at 320 k-points) on 16 vCPUs, summing to 42 s.", "BoltzTraP2, band interpolation and Boltzmann transport, 3 runs (8 atoms, 5 bands): from 12 s (396 irreducible k-points) to 13 s (144 irreducible k-points) on 4 vCPUs (Intel Xeon), summing to 38 s.", "Together these used 16 vCPU-minutes."]}}